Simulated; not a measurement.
{"formula": "K2Mn3(HPO3)4", "space_group": "R-3m", "property": "phonon spectrum", "method": {"name": "harmonic phonons by finite displacements in r²SCAN+U", "program": "The DFT code for the forces and phonopy 4.13 for the interpolation, with our own scripts for the force constants and sums", "known_error": "In our tests of r²SCAN on magnetic insulators, mostly with a U, the highest optical frequency at Γ, without any longitudinal shift, was typically 1% from the measured one and at worst 35% (17 crystals), and the entropy, which lacks the spins' part, up to 22% too low (4)."}, "notes": ["The force constants are from frozen waves at 6 distinct wavevectors, on a superlattice that is at least 10 Å across.", "Its magnetic state has less symmetry than its space group, as has any distortion that comes with it, which can split modes, and where it makes two kinds of one named point, the softer is listed.", "The LO–TO splitting is from Born charges and ε∞ found by perturbation theory with PBEsol+U, on the crystal as relaxed in PBEsol+U, with a U of 3.9 eV on Mn, so the longitudinal modes and the highest frequency are less sure than the rest.", "The sums over the modes are given whether or not the crystal survives to each temperature, and leave out anharmonicity, thermal expansion and the spins' part.", "An instability between the calculated wavevectors could be missed, as could a weak one to a uniform strain.", "The Debye temperature is that of a Debye spectrum with the same mean frequency, and can lie far from the usual one, which rests on the sound waves.", "The dispersion's lines are in the reciprocal axes of the conventional cell, and run from Γ up to the wave that doubles the primitive cell. A point with * is interpolated, which is least sure for the lowest branches, and can make a real mode imaginary. At ζ = 0 the longitudinal modes have their shift for that direction. The moments make some equivalent directions unlike. Each line is only one of those, and its indices don't say which.", "Wavevectors q are in the reciprocal axes of the conventional cell.", "The remaining notes are on the crystal's structure and ground state.", "In our tests on oxides of divalent Mn or Ni, the gap in r²SCAN with a U was mostly too narrow, by up to 1.8 eV.", "r²SCAN+U can choose the wrong magnetic order, or give one to a crystal that really has none."], "structure": {"cell": {"a": 5.452, "c": 35.162}, "sites": [["K", "6c", 0, 0, 0.1868], ["Mn", "3a", 0, 0, 0], ["Mn", "6c", 0, 0, 0.0847], ["H", "6c", 0, 0, 0.3438], ["H", "6c", 0, 0, 0.4019], ["P", "6c", 0, 0, 0.304], ["P", "6c", 0, 0, 0.4417], ["O", "18h", 0.1547, 0.8453, 0.5455], ["O", "18h", 0.1564, 0.8436, 0.7077]], "relaxed_in": "r²SCAN+U (U = 1.7 eV on Mn)", "starting_structure": "a measured one from the Crystallography Open Database"}, "values": {"has_imaginary_modes": false, "highest_frequency_cm-1": 2500, "optical_frequencies_at_gamma_cm-1": [60, 60, 63, 63, 96, 104, 122, 125, 130, 131, 131, 131, 143, 144, 144, 159, 159, 165, 165, 175, 175, 187, 197, 198, 203, 203, 224, 230, 231, 232, 267, 267, 267, 270, 270, 272, 442, 442, 447, 447, 474, 474, 481, 481, 577, 592, 624, 644, 989, 990, 1005, 1012, 1029, 1029, 1029, 1029, 1030, 1030, 1036, 1036, 1053, 1054, 1054, 1054, 1071, 1072, 1076, 1076, 2482, 2482, 2497, 2500], "frequencies_at_zone_boundary_cm-1": {"q = (0, 0, 3/2)": [32, 32, 33, 33, 61, 76, 76, 82, 98, 101, 122, 126, 126, 131, 143, 151, 151, 157, 157, 166, 166, 172, 172, 177, 189, 197, 197, 203, 204, 228, 231, 232, 252, 268, 268, 269, 269, 269, 272, 442, 442, 447, 447, 474, 474, 481, 481, 592, 619, 639, 644, 990, 997, 1009, 1012, 1028, 1028, 1029, 1029, 1031, 1031, 1036, 1036, 1053, 1054, 1054, 1054, 1072, 1072, 1075, 1076, 2482, 2483, 2500, 2500], "q = (1/2, 0, 1/2)": [73, 83, 83, 85, 98, 98, 107, 110, 123, 128, 129, 144, 149, 152, 156, 157, 161, 164, 172, 181, 184, 185, 187, 195, 195, 195, 196, 205, 215, 224, 226, 234, 237, 262, 270, 270, 296, 310, 324, 433, 438, 452, 455, 468, 476, 486, 497, 575, 580, 594, 618, 968, 971, 992, 993, 1027, 1029, 1031, 1032, 1033, 1034, 1051, 1052, 1053, 1056, 1072, 1076, 1076, 1108, 1138, 1176, 2479, 2480, 2496, 2497], "q = (0, 1/2, 1)": [76, 83, 83, 85, 95, 106, 107, 113, 114, 126, 133, 139, 145, 148, 160, 163, 164, 164, 174, 179, 180, 188, 189, 189, 194, 197, 199, 204, 220, 221, 228, 233, 234, 262, 269, 271, 297, 316, 319, 432, 438, 453, 454, 467, 476, 485, 497, 578, 579, 592, 618, 968, 971, 992, 993, 1027, 1030, 1031, 1032, 1033, 1034, 1051, 1052, 1053, 1056, 1072, 1077, 1078, 1099, 1158, 1162, 2479, 2480, 2496, 2497]}, "dispersion_cm-1": {"(ζ, 0, 0)": {"ζ = 0": [0, 0, 0, 60, 63, 63, 64, 96, 104, 121, 125, 130, 131, 131, 133, 143, 144, 145, 159, 159, 165, 165, 175, 177, 187, 198, 203, 203, 207, 224, 230, 232, 244, 267, 267, 267, 270, 272, 332, 442, 442, 447, 448, 474, 474, 481, 482, 577, 592, 624, 644, 989, 990, 1005, 1012, 1029, 1029, 1029, 1030, 1030, 1031, 1036, 1048, 1053, 1054, 1054, 1057, 1071, 1071, 1075, 1169, 2482, 2482, 2497, 2500], "ζ = 3/4*": [52, 60, 69, 79, 80, 104, 108, 116, 119, 122, 127, 128, 134, 141, 146, 149, 156, 160, 161, 165, 169, 174, 178, 179, 192, 195, 200, 205, 207, 212, 233, 238, 246, 258, 268, 270, 285, 307, 316, 436, 444, 446, 450, 471, 479, 480, 489, 582, 588, 604, 629, 970, 980, 997, 1001, 1027, 1028, 1031, 1031, 1032, 1036, 1047, 1052, 1053, 1055, 1064, 1072, 1076, 1085, 1121, 1156, 2481, 2481, 2497, 2498], "ζ = 3/2": [76, 83, 83, 85, 95, 106, 107, 113, 114, 126, 133, 139, 145, 148, 160, 163, 164, 164, 174, 179, 180, 188, 189, 189, 194, 197, 199, 204, 220, 221, 228, 233, 234, 262, 269, 271, 297, 316, 319, 432, 438, 453, 454, 467, 476, 485, 497, 578, 579, 592, 618, 968, 971, 992, 993, 1027, 1030, 1031, 1032, 1033, 1034, 1051, 1052, 1053, 1056, 1072, 1077, 1078, 1099, 1158, 1162, 2479, 2480, 2496, 2497]}, "(ζ, ζ, 0)": {"ζ = 0": [0, 0, 0, 60, 63, 63, 64, 96, 104, 121, 125, 130, 131, 131, 133, 143, 144, 145, 159, 159, 165, 165, 175, 177, 187, 198, 203, 203, 207, 224, 230, 232, 244, 267, 267, 267, 270, 272, 332, 442, 442, 447, 448, 474, 474, 481, 482, 577, 592, 624, 644, 989, 990, 1005, 1012, 1029, 1029, 1029, 1030, 1030, 1031, 1036, 1048, 1053, 1054, 1054, 1057, 1071, 1071, 1075, 1169, 2482, 2482, 2497, 2500], "ζ = 1/3*": [79, 85, 101, 103, 108, 123, 128, 132, 134, 136, 141, 142, 147, 152, 153, 156, 157, 160, 169, 175, 176, 178, 181, 190, 195, 201, 206, 210, 222, 224, 226, 232, 233, 249, 280, 280, 289, 306, 310, 441, 446, 447, 448, 476, 476, 488, 489, 576, 578, 592, 616, 967, 968, 989, 990, 1029, 1030, 1033, 1034, 1046, 1046, 1048, 1049, 1054, 1055, 1069, 1082, 1082, 1101, 1145, 1163, 2479, 2479, 2496, 2497], "ζ = 1/2": [76, 83, 83, 85, 95, 106, 107, 113, 114, 126, 133, 139, 145, 148, 160, 163, 164, 164, 174, 179, 180, 188, 189, 189, 194, 197, 199, 204, 220, 221, 228, 233, 234, 262, 269, 271, 297, 316, 319, 432, 438, 453, 454, 467, 476, 485, 497, 578, 579, 592, 618, 968, 971, 992, 993, 1027, 1030, 1031, 1032, 1033, 1034, 1051, 1052, 1053, 1056, 1072, 1077, 1078, 1099, 1158, 1162, 2479, 2480, 2496, 2497]}, "(0, 0, ζ)": {"ζ = 0": [0, 0, 0, 60, 60, 63, 63, 96, 104, 121, 130, 131, 131, 131, 140, 143, 144, 145, 159, 159, 165, 165, 175, 175, 197, 198, 203, 203, 208, 224, 231, 232, 250, 267, 267, 268, 270, 270, 272, 442, 442, 447, 447, 474, 474, 481, 481, 592, 617, 635, 644, 990, 997, 1009, 1012, 1029, 1029, 1029, 1029, 1030, 1031, 1036, 1036, 1053, 1054, 1054, 1054, 1071, 1071, 1075, 1076, 2482, 2483, 2500, 2500], "ζ = 3/4*": [16, 16, 35, 48, 48, 72, 72, 96, 103, 106, 122, 128, 128, 130, 143, 148, 148, 159, 159, 161, 165, 165, 173, 174, 197, 198, 201, 203, 204, 227, 231, 232, 251, 267, 268, 269, 269, 270, 272, 442, 442, 447, 447, 474, 474, 481, 481, 592, 618, 637, 644, 990, 997, 1009, 1012, 1029, 1029, 1029, 1029, 1031, 1031, 1036, 1036, 1053, 1053, 1054, 1054, 1071, 1071, 1075, 1076, 2482, 2483, 2500, 2500], "ζ = 3/2": [32, 32, 33, 33, 61, 76, 76, 82, 98, 101, 122, 126, 126, 131, 143, 151, 151, 157, 157, 166, 166, 172, 172, 177, 189, 197, 197, 203, 204, 228, 231, 232, 252, 268, 268, 269, 269, 269, 272, 442, 442, 447, 447, 474, 474, 481, 481, 592, 619, 639, 644, 990, 997, 1009, 1012, 1028, 1028, 1029, 1029, 1031, 1031, 1036, 1036, 1053, 1054, 1054, 1054, 1072, 1072, 1075, 1076, 2482, 2483, 2500, 2500]}}, "density_of_states": {"bin_width_cm-1": 200, "percent_of_modes": [35, 17, 14, 2, 5, 22, 0, 0, 0, 0, 0, 0, 5]}, "mean_frequency_cm-1": 584, "mean_frequency_by_element_cm-1": {"K": 131, "Mn": 184, "H": 1462, "P": 581, "O": 468}, "debye_temperature_of_the_mean_frequency_K": 1121, "widest_gap_cm-1": 1303, "branch_groups": [{"branches": 39, "range_cm-1": [0, 333], "kinetic_energy_percent": {"O": 48, "Mn": 23, "K": 15, "P": 13}}, {"branches": 4, "range_cm-1": [432, 455], "kinetic_energy_percent": {"O": 81, "P": 16}}, {"branches": 4, "range_cm-1": [467, 497], "kinetic_energy_percent": {"O": 80, "P": 16}}, {"branches": 4, "range_cm-1": [575, 644], "kinetic_energy_percent": {"O": 60, "P": 38}}, {"branches": 4, "range_cm-1": [966, 1012], "kinetic_energy_percent": {"O": 87, "P": 12}}, {"branches": 16, "range_cm-1": [1026, 1176], "kinetic_energy_percent": {"H": 46, "O": 32, "P": 22}}, {"branches": 2, "range_cm-1": [2479, 2483], "kinetic_energy_percent": {"H": 97}}, {"branches": 2, "range_cm-1": [2496, 2500], "kinetic_energy_percent": {"H": 97}}], "zero_point_energy_meV_per_atom": 108.7, "vibrational_free_energy_meV_per_atom": {"50 K": 108, "100 K": 107, "200 K": 98, "298 K": 82, "600 K": 4, "1000 K": -149}, "vibrational_entropy_J_per_K_mol_atoms": {"50 K": 1.3, "100 K": 5.1, "200 K": 12.5, "298 K": 18.2, "600 K": 30.9, "1000 K": 42.0}, "isochoric_heat_capacity_J_per_K_mol_atoms": {"50 K": 3.2, "100 K": 8.1, "200 K": 12.9, "298 K": 15.7, "600 K": 20.4, "1000 K": 22.7}, "isochoric_specific_heat_at_298_K_J_per_g_K": 0.699, "mean_on_site_force_constant_N_per_m": {"K": 43, "Mn": 135, "H": 159, "P": 971, "O": 321}, "rms_displacement_along_one_axis_at_298_K_Å": {"K": 0.123, "Mn": 0.096, "H": 0.163, "P": 0.087, "O": 0.113}, "rms_displacement_along_one_axis_at_0_K_Å": {"K": 0.06, "Mn": 0.046, "H": 0.13, "P": 0.045, "O": 0.064}, "rms_displacement_by_axis_at_298_K_Å": {"K": {"c": 0.138, "perpendicular to c": 0.115}, "Mn": {"c": 0.1, "perpendicular to c": 0.095}, "H": {"c": 0.126, "perpendicular to c": 0.179}, "P": {"c": 0.098, "perpendicular to c": 0.082}, "O": {"c": 0.126, "perpendicular to c": 0.105}}}, "ground_state": {"method": "r²SCAN+U", "program": "dft", "energy_above_hull_meV_per_atom": 0, "magnetic_order": "antiferromagnetic"}, "notes_on_the_results": {"notes": ["The optical frequencies at Γ are without the shift of the longitudinal modes, which takes none above the highest.", "The zone's boundary is listed only where a wave doubles the cell. The softest mode there has 29% of its kinetic energy on O, 26% on Mn, 25% on K and 19% on P, and moves the atoms mostly perpendicular to c.", "The forces are those of its calculated antiferromagnetic order at 0 K."]}, "run_times": {"this_property": ["r²SCAN+U single point, 199 runs (spin-polarised): from 17 s (50 atoms, 32 k-points) to 1.9 min (100 atoms, 16 k-points) on 16 vCPUs (AMD EPYC), summing to 3.3 h.", "PBEsol+U single point, 2 runs (50 atoms, spin-polarised): 13 s (18 k-points) and 19 s (60 k-points) on 16 vCPUs (AMD EPYC).", "PBEsol+U relaxation (50 atoms, 18 k-points, spin-polarised, 6 steps): 18 s on 16 vCPUs (AMD EPYC).", "PBEsol+U single point with band energies, 2 runs (50 atoms, 60 k-points, spin-polarised): 36 s (bands at 21 k-points) and 56 s (bands at 55 k-points) on 16 vCPUs (AMD EPYC).", "PBEsol+U DFPT permittivity and Born charges with their ground state (50 atoms, 18 k-points, further k-points of its own for the field's response, spin-polarised): 68 s on 16 vCPUs (AMD EPYC).", "phonopy, phonon spectrum and thermal properties from given force constants (25 atoms): 13 s on 4 vCPUs (AMD EPYC).", "phonopy, phonon density of states from given force constants (25 atoms): 7 s on 4 vCPUs (AMD EPYC).", "phonopy, phonon dispersion from given force constants (25 atoms): 2 s on 4 vCPUs (AMD EPYC).", "Together these used 54 vCPU-hours."]}}